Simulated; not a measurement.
{"formula": "Ba4Pd4Ga", "space_group": "P4_2/n", "property": "Bader charges", "method": {"name": "r²SCAN, with Bader's analysis of the density", "program": "our DFT code", "known_error": "In our tests on over 100 crystals, our DFT code's and VASP's mean charges of an element differed by 0.01 e in the median, and by about 0.3 e at most, in perchlorates, where our DFT code's match a calculation with all the electrons."}, "notes": ["A Bader charge is not an oxidation state: in a salt it's usually smaller, and in an alloy it also counts how the atoms share the space.", "Our own script averages the atoms' charges, and gives any maximum of the density on a bond between two like atoms of a non-metal or metalloid to those atoms.", "Electrons between the atoms, as in an electride, count as an atom's unless the density has a maximum there."], "structure": {"origin_choice": 2, "cell": {"a": 9.202, "c": 6.315}, "sites": [["Ba", "8g", 0.0275, 0.6879, 0.0945], ["Pd", "8g", 0.03, 0.3633, 0.4161], ["Ga", "2a", 0.25, 0.25, 0.25]], "relaxed_in": "r²SCAN", "starting_structure": "a calculated one from the Alexandria database"}, "values": {"mean_charges_e": {"Ba": 1.13, "Pd": -1.16, "Ga": 0.11}, "mean_basin_volumes_Å3": {"Ba": 30.0, "Pd": 32.1, "Ga": 19.0}}, "ground_state": {"method": "r²SCAN", "program": "our DFT code", "energy_above_hull_meV_per_atom": 66, "magnetic_order": "none"}, "run_times": {"this_property": ["Our DFT code, r²SCAN single point with Bader charges (18 atoms, 160 k-points): 35 s on 16 vCPUs (Intel Xeon)."]}}